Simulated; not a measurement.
{"formula": "Al10Si2O19", "space_group": "Pm", "property": "relaxed structure and formation energy", "method": {"name": "r²SCAN", "program": "dft", "known_error": "On oxides and halides in our tests, it missed measured formation enthalpies by 0.07 eV per atom and volumes by 1% on average. Its competing phases and elements may have used any of our builds. Put on one zero, their energies agreed within 0.13 meV per atom in nine of ten, but about one magnetic run in fifty ended in another state."}, "notes": ["The hull is built from a list of measured and predicted phases of these elements, in the same method. Most of those were relaxed by a learned potential and then loosely by DFT, which in a few left the potential's cell as it was.", "A label such as Al1 counts that element's sites, in the structure's order.", "The formation energy is relative to fcc Al, diamond Si and O₂ molecules.", "The relaxed crystal is itself among the listed phases, one from the Materials Project.", "The gap in r²SCAN is typically 20 to 30% too narrow, by our tests."], "structure": {"cell": {"a": 7.446, "b": 2.896, "c": 16.071, "beta": 90.77}, "sites": [["Al", "1a", 0, 0, 0], ["Al", "1a", 0.0021, 0, 0.4744], ["Al", "1a", 0.0975, 0, 0.2963], ["Al", "1a", 0.1961, 0, 0.7312], ["Al", "1a", 0.5888, 0, 0.0204], ["Al", "1a", 0.6997, 0, 0.3159], ["Al", "1b", 0.3169, 0.5, 0.8974], ["Al", "1b", 0.3697, 0.5, 0.4115], ["Al", "1b", 0.8456, 0.5, 0.1585], ["Al", "1b", 0.8623, 0.5, 0.6374], ["Si", "1a", 0.4932, 0, 0.5828], ["Si", "1a", 0.693, 0, 0.8464], ["O", "1a", 0.1811, 0, 0.9324], ["O", "1a", 0.2323, 0, 0.4566], ["O", "1a", 0.347, 0, 0.6514], ["O", "1a", 0.4783, 0, 0.858], ["O", "1a", 0.5186, 0, 0.3842], ["O", "1a", 0.6947, 0, 0.6243], ["O", "1a", 0.7127, 0, 0.1102], ["O", "1a", 0.78, 0, 0.9413], ["O", "1a", 0.9135, 0, 0.3719], ["O", "1a", 0.986, 0, 0.6801], ["O", "1a", 0.9796, 0, 0.2033], ["O", "1b", 0.213, 0.5, 0.7909], ["O", "1b", 0.2241, 0.5, 0.3146], ["O", "1b", 0.469, 0.5, 0.9965], ["O", "1b", 0.4888, 0.5, 0.5296], ["O", "1b", 0.6991, 0.5, 0.2562], ["O", "1b", 0.7496, 0.5, 0.8023], ["O", "1b", 0.9376, 0.5, 0.5295], ["O", "1b", 0.9916, 0.5, 0.0575]], "relaxed_in": "r²SCAN", "before_relaxation": {"source": "a calculated one from the Materials Project", "space_group": "Pm", "cell": {"a": 7.556, "b": 2.939, "c": 15.975, "beta": 90.7}, "sites": [["Al", "1a", 0, 0, 0], ["Al", "1a", 0.0004, 0, 0.4823], ["Al", "1a", 0.0913, 0, 0.3012], ["Al", "1a", 0.1877, 0, 0.7352], ["Al", "1a", 0.5956, 0, 0.0187], ["Al", "1a", 0.6975, 0, 0.3197], ["Al", "1b", 0.3196, 0.5, 0.9], ["Al", "1b", 0.3651, 0.5, 0.4148], ["Al", "1b", 0.8444, 0.5, 0.1606], ["Al", "1b", 0.8502, 0.5, 0.6464], ["Si", "1a", 0.4856, 0, 0.5861], ["Si", "1a", 0.6897, 0, 0.8416], ["O", "1a", 0.1888, 0, 0.937], ["O", "1a", 0.2294, 0, 0.4619], ["O", "1a", 0.3349, 0, 0.6534], ["O", "1a", 0.478, 0, 0.8565], ["O", "1a", 0.5118, 0, 0.3863], ["O", "1a", 0.6843, 0, 0.63], ["O", "1a", 0.7148, 0, 0.1105], ["O", "1a", 0.7847, 0, 0.9361], ["O", "1a", 0.909, 0, 0.3783], ["O", "1a", 0.9737, 0, 0.6889], ["O", "1a", 0.9762, 0, 0.2062], ["O", "1b", 0.207, 0.5, 0.7949], ["O", "1b", 0.2167, 0.5, 0.3183], ["O", "1b", 0.4776, 0.5, 0.996], ["O", "1b", 0.4855, 0.5, 0.5326], ["O", "1b", 0.698, 0.5, 0.2594], ["O", "1b", 0.7406, 0.5, 0.7949], ["O", "1b", 0.9361, 0.5, 0.5377], ["O", "1b", 0.9876, 0.5, 0.0572]]}}, "values": {"formation_energy_eV_per_atom": -3.181, "energy_above_hull_meV_per_atom": 75, "cohesive_energy_eV_per_atom": 6.38, "band_gap_eV": 4.68, "gap_is_direct": false, "least_direct_gap_eV": 4.69, "density_g_per_cm3": 3.02, "volume_Å3_per_atom": 11.18, "magnetic_order": "none", "dimensions_of_bonding": 3, "is_polar": true, "nearest_neighbours_Å": {"Si–O": 1.56, "Al–O": 1.7}, "neighbours": {"Al1, Al2, Al3, Al5 and Al6": "4 O at 1.70 to 1.92 Å [AlO₄ tetrahedron, uneven bonds, angles 99 to 117°]", "Al4": "4 O (1 at 1.72, 2 at 1.74 and 1 at 1.76 Å) [AlO₄ tetrahedron, angles 104 to 113°]", "Al7, Al8 and Al9": "6 O at 1.86 to 2.08 Å [AlO₆ octahedron, uneven bonds, angles 80 to 102°]", "Al10": "5 O (1 at 1.83, 2 at 1.84 and 2 at 1.92 Å) [AlO₅ square pyramid]", "Si1 and Si2": "4 O at 1.56 to 1.68 Å [SiO₄ tetrahedron, angles 103 to 120°]", "O1, O5, O10 and O11": "3 Al at 1.72 to 1.90 Å", "O2": "3 Al (1 at 1.74 and 2 at 1.92 Å)", "O3": "1 Si at 1.56 Å and 1 Al at 1.72 Å (Si–O–Al 177°)", "O4, O6 and O8": "1 Si at 1.61 to 1.65 Å and 2 Al at 1.88 to 1.99 Å", "O7": "3 Al (1 at 1.70 and 2 at 1.91 Å)", "O9, O13, O14, O16 and O18": "3 Al at 1.74 to 1.94 Å", "O12": "3 Al (2 at 1.74 and 1 at 1.87 Å)", "O15": "2 Si at 1.68 Å (119° apart) and 1 Al at 2.08 Å", "O17": "2 Si at 1.67 Å (120° apart)", "O19": "3 Al (2 at 1.72 and 1 at 1.97 Å, the nearest two 115° apart)"}, "shortest_distances_of_other_pairs_Å": {"Al–Al": 2.9, "Si–Si": 2.9, "Al–Si": 2.91}, "lowest_mixture_of_other_formulas": [{"formula": "Al2SiO5", "space_group": "P-1", "share_of_atoms": 0.516, "formation_energy_eV_per_atom": -3.207, "structure_is_from": "the Materials Project"}, {"formula": "Al2O3", "space_group": "R-3c", "share_of_atoms": 0.484, "formation_energy_eV_per_atom": -3.308, "structure_is_from": "the Materials Project"}], "energy_above_that_mixture_meV_per_atom": 75}, "measured": ["Measured on Al5SiO9.5 (alloy, mullite, Pbam): density 3.11 g/cm³ (single crystal, 298 K)."], "notes_on_the_results": {"notes": ["DFT reaches this structure both by itself and after a learned potential has taken the relaxation's first steps. No distortion of lower symmetry was looked for, except any that an order of spins or orbitals brings, so the crystal may be unstable against one.", "Through its 4 to 6 O, each Al shares edges with 0 to 2 Al, and corners with 4 to 8 Al (Al–O–Al 108 to 141°) and 0 to 2 Si. Through its 4 O, Si1 shares corners with 5 Al and 2 Si (Si–O–Si 119°). Through its 4 O, Si2 shares corners with 4 Al and 2 Si (Si–O–Si 120°).", "Learned potentials relaxed some other structures of this formula and put them higher, and DFT didn't calculate them, so one may still be lower. Of those with another symmetry than this one, the nearest is in space group Cmc2_1, and is estimated to lie about 5 meV per atom higher.", "No moments survive from a start with parallel spins.", "The band gap is indirect, from a point near k = (0, 0.11, 0) to Γ. At their nearest, the two edges' k-points lie 0.24 Å⁻¹ apart. The least direct gap lies at Γ. Here k is in the reciprocal axes of the conventional cell."]}, "run_times": {"relaxation_and_ground_state": ["The learned potential PET-MAD, first guess at the structure, which DFT may not use (31 atoms): 18 s on 4 vCPUs (AMD EPYC).", "r²SCAN single point, 3 runs (31 atoms): from 12 s (30 k-points, spin-polarised) to 16 s (120 k-points) on 16 vCPUs (AMD EPYC), summing to 40 s.", "r²SCAN relaxation, 2 runs (31 atoms): 11 s (16 k-points, 6 steps) and 15 s (30 k-points, 7 steps) on 16 vCPUs (AMD EPYC).", "r²SCAN single point with band energies, 2 runs (31 atoms, 30 k-points): 7 s (bands at 13 k-points) and 27 s (bands at 86 k-points) on 16 vCPUs.", "Together these used 28 vCPU-minutes."]}}